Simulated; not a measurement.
{"formula": "RbKAgI3", "space_group": "P2_1/m", "property": "orbital make-up of the electronic states", "method": {"name": "r²SCAN+rVV10, with Löwdin's projections of the states", "program": "our DFT code", "known_error": "In our tests on 61 crystals, our DFT code and VASP agreed within 0.05 eV on a centre and 1 point on a share nine times in ten, but another choice of orbitals often changes a share by 10 to 60% of itself, and typically moves a centre by 0.1 eV, or by 0.3 for an early metal's d and 0.7 for a metal's p."}, "notes": ["Our DFT code projects the states on free atoms' orbitals, made orthogonal by Löwdin's method, and our own script averages over energy, so counts and shares are approximate.", "A shell's centre is the mean energy of the middle 80% of its filled states, over all its element's atoms, and its marks are the means around their 10% and 90% points. Its count includes its share of the bonds, so a formally empty shell has one too.", "Energies are from the valence-band top, and states are counted down to −12 eV, or −17 for Rb 4p, K 3p and I 5p. A shell may have gaps between its marks, so its centre is a mean and needn't be a level. Weight in a distant band can pull a mark far out, and the centre too.", "The shares of the highest filled and the lowest empty state are means over any states that are degenerate with them. Those within 0.3 eV can differ, since a flatter band nearby can outweigh that state.", "These states are calculated without spin–orbit coupling, which would split I 5p and Rb 4p.", "The remaining notes are on the crystal's structure and ground state.", "r²SCAN+rVV10 puts Cu's and Ag's filled d levels too high, so such a compound's gap is typically 1 to 2 eV too narrow, and can close.", "With spin–orbit coupling a gap in r²SCAN+rVV10 is usually too narrow, so it needn't be nearer the real one than the gap without."], "caution": "Some of these results are doubtful; see the notes after them.", "values": {"filled_shells": {"Rb 4p": {"electrons_per_atom": 6.0, "centre_eV": -9.86, "lower_mark_eV": -10.0, "upper_mark_eV": -9.8}, "K 3p": {"electrons_per_atom": 6.0, "centre_eV": -12.48, "lower_mark_eV": -12.6, "upper_mark_eV": -12.3}, "Ag 4d": {"electrons_per_atom": 9.9, "centre_eV": -2.81, "lower_mark_eV": -3.7, "upper_mark_eV": -1.0}, "I 5p": {"electrons_per_atom": 5.6, "centre_eV": -1.06, "lower_mark_eV": -3.1, "upper_mark_eV": -0.3}}, "shares_within_0.3_eV_of_the_valence_band_top_percent": {"I 5p": 88, "Ag 4d": 11, "the rest": 2}, "shares_within_0.3_eV_of_the_conduction_band_bottom_percent": {"I 5p": 26, "the rest": 74}, "shares_of_the_highest_filled_state_percent": {"I 5p": 90, "Ag 4d": 10, "the rest": 1}, "shares_of_the_lowest_empty_state_percent": {"I 5p": 21, "the rest": 79}}, "structure": {"cell": {"a": 10.352, "b": 4.701, "c": 10.509, "beta": 103.39}, "sites": [["Rb", "2e", 0.1887, 0.25, 0.2271], ["K", "2e", 0.6607, 0.25, 0.1426], ["Ag", "2e", 0.0715, 0.25, 0.5811], ["I", "2e", 0.0913, 0.25, 0.8561], ["I", "2e", 0.5614, 0.25, 0.8072], ["I", "2e", 0.7877, 0.25, 0.4817]], "relaxed_in": "r²SCAN+rVV10", "starting_structure": "a calculated one from the Alexandria database"}, "ground_state": {"method": "r²SCAN+rVV10", "program": "our DFT code", "energy_above_hull_meV_per_atom": 26, "magnetic_order": "none"}, "notes_on_the_results": {"notes": ["The highest energy at which Rb 4p holds most of the states is −9.69 eV, and the next band begins 5.85 eV above that. The highest energy at which K 3p holds most of the states is −12.39 eV, and the next band begins 0.25 eV above that.", "The rest of the states lies in shells that aren't named, such as most elements' outer s, or in no orbital, as between the atoms. At the conduction-band bottom it is so large that the named shells are a poor description. Most metals' empty p shells aren't projected on, so their neighbours' counts and shares take in part of that weight."]}, "run_times": {"this_property": ["Our DFT code, r²SCAN+rVV10 single point with density of states (12 atoms, 54 k-points, 432-point k-mesh for the density of states): 98 s on 16 vCPUs (Intel Xeon)."]}}